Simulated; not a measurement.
{"formula": "RhIn2", "space_group": "P4/mmm", "property": "vacancy", "of": {"defect": "In vacancy", "charge": 0}, "method": {"name": "r²SCAN supercell, relaxed in a fixed cell", "program": "dft", "known_error": "In 25 pure metals the vacancy's energy was 0.3 eV from the measured one on average and up to 1.1 eV off; no alloy or metallic compound was checked, and of magnetic compounds only two oxides, whose O vacancies were 0.3 and 0.9 eV too high."}, "notes": ["It is in a supercell of 48 atoms that repeats every 11.0 Å.", "In the compound the chemical potential of In is at most its element's, and wherever it is lower, the vacancy costs less by as much."], "values": {"formation_energy_with_its_atom_put_in_its_element_eV": 1.11, "the_same_with_no_atom_moved_eV": 1.6, "element_as": "tetragonal In (space group I4/mmm)", "change_of_net_moment_muB": 0.0}, "structure": {"cell": {"a": 4.588, "c": 3.008}, "sites": [["Rh", "1a", 0, 0, 0], ["In", "2e", 0, 0.5, 0.5]], "relaxed_in": "r²SCAN", "starting_structure": "a calculated one, made by putting other elements into a structure from the Materials Project or the Crystallography Open Database and relaxing it with the learned potential PET-OMat"}, "ground_state": {"method": "r²SCAN", "program": "dft", "energy_above_hull_meV_per_atom": 17, "magnetic_order": "none"}, "notes_on_the_results": {"notes": ["Relaxing moves the nearest atoms: 4 Rh by 0.09 Å outwards; 6 In by 0.23 Å inwards on average.", "A learned potential (PET-OMat) gave DFT its first guess. It also pushed the atoms around this vacancy to look for other minima, and the lowest that it reached in that way led DFT to a higher form. Also relaxed: the same site from a pushed guess, 0.06 eV higher (its largest move is In's 0.68 Å and its shortest new contact is In–In at 3.28 Å).", "The remaining notes are on the crystal's structure and ground state.", "The crystal's relaxation began in space group I4/mcm with 6 atoms in the primitive cell, and ended within 0.03 Å of the higher symmetry of space group P4/mmm."]}, "run_times": {"this_property": ["The learned potential PET-OMat, relaxations of a supercell with a vacancy (47 atoms, 1 defect position): 25 s on 16 vCPUs (Intel Xeon).", "r²SCAN relaxation in a fixed cell, 3 runs (3×3×3 k-mesh, 5 steps): from 36 s to 51 s (both of those: 47 atoms) on 16 vCPUs (AMD EPYC), summing to 2.0 min.", "r²SCAN single point, 7 runs (47 atoms): from 19 s (3×3×3 k-mesh) to 2.3 min (192 k-points) on 16 vCPUs (AMD EPYC), summing to 7.7 min.", "r²SCAN single point, 2 runs (3 atoms): 6 s (432 k-points) and 14 s (3,072 k-points) on 4 vCPUs (AMD EPYC).", "Together these used 2.7 vCPU-hours.", "Its runs, timed or not, include those on the perfect crystal, but not any shared ones behind its element's energy."]}}